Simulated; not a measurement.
{"subject": "Segregation of N as an interstitial to the (111) twin boundary of NiSi (MnP type)", "series": ["Guests as interstitials at the (111) twin boundary of NiSi (MnP type), in which the guest changes", "N as an interstitial at the grain boundaries of NiSi (MnP type), in which the boundary changes"], "method": "Plane-wave PAW r²SCAN, at a cutoff of 510 eV, with no spin–orbit coupling, zero-point energy or entropy. The periodic cell has 240 sites and one guest for every 1.14 nm² of the boundary, 10.1 Å from its images. Its size is fixed, and its second boundary, whose atoms are held, is 12.7 Å away. The learned potential PET-MAD proposed forms at the boundary from 66 starts. r²SCAN relaxed 6 of those forms, mostly the likeliest to be lowest. The perfect crystal, in a cell of 96 sites, was searched likewise. Throughout, the perfect crystal included, the guest is an added atom. It may prefer another sort of site, which isn't compared here. A guest beside a vacancy wasn't tried, and a large one may lie lower there. Relaxations ran to 0.015 eV/Å, looser than the program's default, on 4 k-points with a Gaussian smearing of 0.25 eV. Each energy is a single point on 21 k-points, at a smearing of 0.15 eV, with a search for lower electronic states, extrapolated to no smearing. In those the program solves a few k-points and interpolates to the rest, which isn't its default, and the search's trials take a coarser mesh. The other cells' meshes are about as dense. The other methods are such single points on r²SCAN's lowest structures, scaled to their own volume of NiSi: PBEsol (480 eV, lengths × 0.9978) and RPBE (480 eV, lengths × 1.0162). Neighbours are an element's atoms up to 1.25 times as far as its nearest. A Bader charge is left out where the program warned that the basins are ill-defined. A segregation energy is a form's energy less that of the guest's lowest form in the perfect crystal, so a negative one means that the boundary binds it. Whether the guest would dissolve or precipitate isn't tested.", "known_errors": "In our tests on 6 cases in conducting compounds, twice the area moved the lowest segregation energy by 0.03 eV on average (3% of the mean size, and at most 0.05 eV), and the change in the work of separation by 0.02 eV on average (2% of the mean size, and at most 0.03 eV). Harder searches on other potentials found a form over 0.05 eV lower, in the bulk or at the boundary, in 1 of 20 random cases, and on the faces in 1 of 20. The wider cells were of NiAl, RuAl and TiN, the searches were in those, ZrN and TaN, and neither had a silicide or an antisite. An added guest in a conducting compound has many forms. ", "lab_check": "Too few measurements could be compared to pass or fail our segregation energies in conducting compounds. Against the only one, a loosely measured free energy in NiAl, r²SCAN bound the guest too strongly, by 438% of the measured size.", "clean_boundary": {"method": "r²SCAN", "crystal": "MnP type", "disorientation_deg": 83.43, "energy_J_m2": 0.748, "excess_volume_A": 0.21, "work_of_separation_J_m2": 3.09, "roomiest_hole_radius_A": 2.15, "roomiest_hole_radius_in_the_bulk_A": 1.93, "repeat_in_coincidence_cells": 1, "found_by": "A search of 1,863 trials on interatomic potentials, ranked by the learned PET-MAD, varied the grains' slide, the boundary's number of atoms and its repeat, at the crystal's composition. r²SCAN relaxed the lowest candidates, and this is the lowest of those that ended soundly, or the simplest that ties with it."}, "in_the_perfect_crystal": [{"form": "interstitial", "r²SCAN": {"nearest_site_of_the_clean_cell_A": 1.48, "guest_to_neighbours_A": {"Si": [1.71, 1.82], "Ni": [1.93, 1.99, 1.99]}, "guest_Voronoi_volume_A3": 8.4, "largest_move_of_the_host_A": 0.29, "guest_Bader_charge_e": -2.02}}, {"form": "near a site of Ni, whose atom it has pushed into a hole", "r²SCAN": {"site_without_the_guest": {"neighbours": "6 Si at a mean 2.34 Å and 4 Ni at a mean 2.67 Å", "Voronoi_volume_A3": 11.5}, "guest_off_that_site_A": 1.06, "guest_to_neighbours_A": {"Si": [1.8, 1.82, 1.82], "Ni": [1.91]}, "guest_Voronoi_volume_A3": 9.9, "largest_move_of_the_host_but_for_the_pushed_atom_A": 0.49, "guest_Bader_charge_e": -2.26, "above_the_lowest_eV": 0.19}}], "at_the_boundary": [{"form": "interstitial, on the plane", "such_places_per_nm2": 2.63, "r²SCAN": {"nearest_site_of_the_clean_cell_A": 1.71, "guest_to_neighbours_A": {"Si": [1.82, 1.82], "Ni": [2.01, 2.01, 2.14, 2.14]}, "guest_Voronoi_volume_A3": 8.9, "largest_move_of_the_host_A": 0.17, "guest_Bader_charge_e": -1.97, "segregation_energy_eV": -1.1}}, {"form": "interstitial, on the plane", "such_places_per_nm2": 2.63, "r²SCAN": {"nearest_site_of_the_clean_cell_A": 1.3, "guest_to_neighbours_A": {"Si": [1.65, 1.65], "Ni": [1.89]}, "guest_Voronoi_volume_A3": 11.7, "largest_move_of_the_host_A": 0.36, "guest_Bader_charge_e": -2.05, "segregation_energy_eV": -0.8}}, {"form": "interstitial, 0.9 Å from the plane", "such_places_per_nm2": 5.25, "r²SCAN": {"nearest_site_of_the_clean_cell_A": 1.24, "guest_to_neighbours_A": {"Si": [1.75, 1.76], "Ni": [1.86, 1.91]}, "guest_Voronoi_volume_A3": 9.3, "largest_move_of_the_host_A": 0.68, "guest_Bader_charge_e": -1.97, "segregation_energy_eV": -0.77}}, {"form": "interstitial, 1.4 Å from the plane", "such_places_per_nm2": 5.25, "r²SCAN": {"nearest_site_of_the_clean_cell_A": 1.52, "guest_to_neighbours_A": {"Si": [1.74, 1.81], "Ni": [1.97, 1.98, 2.04]}, "guest_Voronoi_volume_A3": 9.0, "largest_move_of_the_host_A": 0.32, "segregation_energy_eV": -0.56}}, {"form": "interstitial, 1.1 Å from the plane", "such_places_per_nm2": 5.25, "r²SCAN": {"nearest_site_of_the_clean_cell_A": 1.52, "guest_to_neighbours_A": {"Si": [1.73, 1.88], "Ni": [1.96, 1.97, 1.99]}, "guest_Voronoi_volume_A3": 8.9, "largest_move_of_the_host_A": 0.33, "guest_Bader_charge_e": -1.96, "segregation_energy_eV": -0.46}}, {"form": "interstitial, 2.8 Å from the plane", "such_places_per_nm2": 5.25, "r²SCAN": {"nearest_site_of_the_clean_cell_A": 1.47, "guest_to_neighbours_A": {"Si": [1.72, 1.84], "Ni": [1.95, 2.03, 2.04]}, "guest_Voronoi_volume_A3": 8.8, "largest_move_of_the_host_A": 0.58, "guest_Bader_charge_e": -1.97, "segregation_energy_eV": -0.24}}], "lowest_form": {"segregation_energy_eV": {"r²SCAN": -1.1, "PBEsol": -1.2, "RPBE": -0.95}, "agreement": "The methods agree on the sign. In r²SCAN, PBEsol and RPBE the boundary binds the guest. They span 0.25 eV, or 21% of the largest."}, "cohesion": {"method": "The cell is parted at the weakest cut that was found for the clean boundary (others may be as weak) by 13 Å of vacuum, with a dipole correction, and relaxed. The change in the work of separation is the guest's energy on the faces less that in its lowest form at the boundary (Rice and Wang's measure), so a positive one strengthens it and a negative one embrittles it. This is ideal brittle parting, with no plasticity, and it matters only as far as the guest gathers there. r²SCAN relaxed 4 of the potential's forms on the faces.", "lab_check": "Too few measurements could be compared to pass or fail our changes to cohesion in conducting compounds. r²SCAN had the right sign for 0 of 2 guests that mechanical tests find to strengthen NiAl's boundaries, or for 2 of 2 with the guest left where the cut finds it. No other compound was checked.", "with_the_guest_in_its_lowest_form_on_or_just_under_either_face": {"form": "added, 0.6 Å beyond the outermost plane of a face that ends in Ni and Si", "r²SCAN": {"guest_to_neighbours_A": {"Si": [1.77, 1.81, 1.84]}, "largest_move_of_the_host_A": 0.36, "guest_Bader_charge_e": -2.26, "change_in_work_function_eV": 0.07, "segregation_energy_eV": -2.63}, "change_in_work_of_separation_eV_per_guest": {"r²SCAN": -1.52, "PBEsol": -1.41, "RPBE": -1.62}, "at_this_coverage": {"r²SCAN": {"J_m2": -0.21, "percent_of_the_clean_work": -6.9}}, "agreement": "The methods agree on the sign. In r²SCAN, PBEsol and RPBE it lowers the work of separation of the boundary. They span 0.21 eV, or 13% of the largest."}, "with_the_guest_left_where_that_cut_finds_it": {"form": "added, 0.8 Å beyond the outermost plane of a face that ends in Ni and Si", "r²SCAN": {"guest_to_neighbours_A": {"Si": [1.69], "Ni": [1.87, 1.93]}, "largest_move_of_the_host_A": 0.4, "guest_Bader_charge_e": -1.57, "change_in_work_function_eV": 0.15, "segregation_energy_eV": -1.08}, "change_in_work_of_separation_eV_per_guest": {"r²SCAN": 0.02, "PBEsol": 0.05, "RPBE": -0.24}, "at_this_coverage": {"r²SCAN": {"J_m2": 0.0, "percent_of_the_clean_work": 0.1}}, "agreement": "In RPBE it lowers the work of this parting, which isn't the easiest. In r²SCAN and PBEsol the value is within 0.05 eV of zero. They span 0.29 eV, or 121% of the largest."}}, "structure": {"about": "The lowest form at the boundary, relaxed in r²SCAN, in Å, from the guest outwards. The boundary is normal to z.", "cell": [[10.385, 6.233, 0.0], [-7.94, 6.233, 0.0], [0.0, 0.0, 25.423]], "atoms": "N 0.00 0.00 0.00; Si -1.20 -0.31 1.33; Si -1.20 -0.31 -1.33; Ni 0.40 1.48 -1.30; Ni 0.40 1.48 1.30; Ni 1.16 -1.02 1.49; Ni 1.16 -1.01 -1.49; Ni -2.89 -1.02 0.00; Si 2.67 0.79 -1.33; Si 2.68 0.79 1.33; Si 0.47 -3.24 -1.14; Si 0.47 -3.24 1.14; Ni -0.97 -2.23 -2.51; Ni -0.97 -2.23 2.51; Si -1.34 3.04 -1.13; Si -1.34 3.04 1.13; Ni 3.38 -0.99 0.00; Ni -1.83 1.47 -2.73; Ni -1.83 1.47 2.73; Ni 2.48 2.70 0.00; Si -3.54 0.78 1.30; Si -3.54 0.78 -1.30; Ni -1.81 -3.52 0.00; Si 0.45 1.83 -3.50; Si 0.45 1.83 3.50; Si 0.79 -1.46 3.78; Si 0.79 -1.46 -3.78; Si 1.09 3.66 -1.66; Si 1.09 3.66 1.66; Si 2.90 -2.55 -1.66; Si 2.90 -2.55 1.66; Ni 2.17 0.31 3.67; Ni 2.17 0.31 -3.67; Si -1.69 -0.48 -3.92; Si -1.69 -0.48 3.92; Si -3.21 -2.58 -1.67; Si -3.21 -2.58 1.67; Ni -3.66 2.71 0.00; Ni 0.03 0.27 -5.25; Ni 0.03 0.27 5.25; Si 5.08 -0.25 -1.34; Si 5.08 -0.25 1.34; Ni -4.96 -1.04 1.59; Ni -4.96 -1.04 -1.59; Ni 4.30 1.49 -2.78; Ni 4.30 1.49 2.78; Ni -3.95 0.31 3.68; Ni -3.95 0.31 -3.68; Ni 1.54 5.24 0.00; Ni 0.00 -4.75 -2.77; Ni 0.00 -4.75 2.77; Ni 3.01 -2.24 -4.02; Ni 3.01 -2.24 4.02; Ni -3.11 -2.23 -4.01; Ni -3.11 -2.23 4.01; Si 2.89 2.47 4.25; Si 2.89 2.48 -4.25; Si 4.77 3.00 1.14; Si 4.77 3.00 -1.13; Ni 3.30 4.00 -2.49; Ni 3.30 4.00 2.49; Ni 1.17 4.00 -4.00; Ni 1.17 4.00 4.00; Ni -0.96 2.76 -4.99; Ni -0.96 2.76 4.99; Si -1.66 -5.45 -1.30; Si -1.66 -5.45 1.30; Si -1.39 -3.76 -4.26; Si -1.39 -3.76 4.26; Si -3.21 2.46 4.25; Si -3.21 2.46 -4.25; Si 4.41 -0.49 -3.90; Si 4.41 -0.49 3.90; Ni -5.73 1.48 1.30; Ni -5.74 1.48 -1.30; Ni 5.13 -2.23 -2.50; Ni 5.13 -2.23 2.50; Ni 0.87 -3.46 -4.98; Ni 0.87 -3.46 4.99; Si -1.06 4.76 -3.82; Si -1.06 4.76 3.82; Si 2.28 0.57 -5.96; Si 2.28 0.57 5.96; Ni -2.12 -0.96 -6.18; Ni -2.12 -0.96 6.19; Si 0.14 -1.72 -6.40; Si 0.14 -1.72 6.40; Si -5.35 -1.47 3.83; Si -5.35 -1.47 -3.83; Ni 6.51 1.46 1.30; Ni 6.51 1.46 -1.30; Si -5.65 1.84 3.51; Si -5.65 1.84 -3.50; Si -1.38 1.22 -6.75; Si -1.38 1.22 6.76; Si -3.82 0.57 5.97; Si -3.83 0.57 -5.97; Si 0.76 3.51 -6.32; Si 0.76 3.51 6.32; Si -7.16 -0.25 1.34; Si -7.16 -0.25 -1.34; Si 2.59 -2.72 -6.32; Si 2.59 -2.72 6.32; Ni 3.99 -0.96 -6.18; Ni 3.99 -0.96 6.19; Ni -1.26 -3.49 -6.54; Ni -1.26 -3.49 6.54; Ni 7.30 -1.02 -1.57; Ni 7.30 -1.03 1.57; Si 6.57 1.84 -3.51; Si 6.57 1.83 3.51; Ni 0.88 1.52 -7.47; Ni 0.88 1.52 7.47; Ni 5.15 2.76 -5.00; Ni 5.15 2.76 5.00; Ni 3.01 2.75 6.54; Ni 3.01 2.75 -6.54; Si -3.51 -2.72 -6.32; Si -3.51 -2.72 6.32; Ni -3.09 2.74 -6.54; Ni -3.09 2.74 6.54; Ni 1.86 -0.97 -7.72; Ni 1.86 -0.97 7.72; Ni -6.09 0.28 -5.24; Ni -6.08 0.27 5.24; Ni 6.13 0.27 -5.25; Ni 6.13 0.27 5.25; Si 4.72 1.22 -6.76; Si 4.72 1.22 6.76; Ni 2.15 5.28 -6.17; Ni 2.15 5.28 6.18; Si 0.45 -5.01 -6.75; Si 0.45 -5.01 6.75; Si -1.99 -0.68 -8.47; Si -1.99 -0.68 8.47; Si -7.81 -0.49 -3.89; Si -7.81 -0.49 3.90; Ni -4.25 -0.97 -7.73; Ni -4.25 -0.97 7.73; Si -5.97 -1.72 -6.40; Si -5.97 -1.72 6.40; Ni -0.27 -2.21 -8.71; Ni -0.27 -2.21 8.71; Ni 8.27 0.31 -3.68; Ni 8.27 0.31 3.68; Si 6.25 -1.72 -6.40; Si 6.25 -1.72 6.40; Si 0.45 -0.04 -9.21; Si 0.45 -0.04 9.21; Ni -1.26 1.48 -9.04; Ni -5.23 1.52 -7.47; Ni -5.23 1.52 7.47; Ni -1.26 1.48 9.04; Ni 0.03 5.26 -7.73; Ni 0.03 5.26 7.73; Si 4.12 -0.68 -8.47; Si 4.12 -0.68 8.47; Si 2.59 2.28 -8.83; Si 2.59 2.28 8.83; Si 0.13 3.26 -8.90; Si 0.13 3.26 8.91; Si 1.96 -2.97 -8.90; Si 1.96 -2.97 8.90; Si -3.51 2.28 -8.82; Si -3.51 2.28 8.82; Si -1.68 -3.95 8.83; Si -1.68 -3.95 -8.83; Ni -2.10 4.02 -8.71; Ni -2.10 4.02 8.71; Ni 0.57 -4.76 -9.04; Ni 0.57 -4.76 9.04; Si -4.15 -2.97 -8.90; Si -4.15 -2.97 8.91; Si 8.39 0.58 -5.97; Si 8.39 0.58 5.97; Ni 2.72 0.31 -9.95; Ni 2.72 0.31 9.96; Ni 6.98 1.52 -7.47; Ni 6.98 1.52 7.47; Ni 4.84 1.48 -9.04; Ni 4.84 1.48 9.05; Ni 4.00 4.02 -8.71; Ni 4.00 4.02 8.71; Ni -3.39 0.31 -9.96; Ni -3.39 0.31 9.96; Ni -2.41 -2.20 -10.23; Ni -2.41 -2.20 10.23; Si -5.66 -0.04 -9.21; Si -5.66 -0.04 9.21; Ni 3.70 -2.20 -10.23; Ni 3.70 -2.20 10.23; Ni 1.87 4.03 -10.23; Ni 1.87 4.03 10.23; Si -0.19 -1.87 -11.06; Si -0.19 -1.87 11.06; Si 6.56 -0.04 -9.21; Si 6.56 -0.04 9.21; Ni 0.49 0.33 -11.41; Ni 0.49 0.33 11.41; Ni -0.29 2.82 -11.16; Ni -0.29 2.82 11.16; Si -1.72 1.03 -11.41; Si -1.72 1.03 11.41; Ni -1.55 -5.92 -9.96; Ni -1.55 -5.92 9.96; Si 1.94 2.05 -11.38; Si 1.94 2.05 11.38; Si -8.10 -0.68 -8.46; Si -8.10 -0.68 8.46; Ni 1.55 -3.41 -11.16; Ni 1.55 -3.41 11.16; Si 2.22 -1.21 -11.58; Si 2.22 -1.21 11.58; Si 4.38 1.03 -11.41; Si 4.38 1.03 11.41; Si -3.89 -1.21 -11.58; Si -3.89 -1.21 11.58; Si -4.17 2.05 -11.38; Si -4.17 2.05 11.38; Si -2.34 -4.19 -11.38; Si -2.34 -4.19 11.38; Ni -4.56 -3.41 -11.16; Ni -4.56 -3.41 11.16; Si 0.11 -5.21 -11.41; Si 0.11 -5.21 11.41; Si 0.39 5.02 -11.58; Si 0.39 5.02 11.58; Si 5.92 -1.87 -11.06; Si 5.92 -1.87 11.06; Ni -5.62 0.33 -11.41; Ni -5.62 0.33 11.41; Ni -1.59 -0.90 -12.71; Si -6.30 -1.87 -11.06; Si -6.30 -1.87 11.06; Ni -0.65 -3.44 -12.71; Ni 6.60 0.33 -11.41; Ni 6.60 0.33 11.41; Ni -2.48 2.79 -12.71; Ni 3.63 2.79 -12.71; Ni 4.52 -0.90 -12.71; Ni -7.69 -0.90 -12.71"}, "run_times": ["relaxations with the learned potential PET-MAD, which propose the guest's sites, 3 runs (96 to 240 atoms): 246 to 880 s each on 16 vCPUs (AMD EPYC, Intel Xeon).", "r²SCAN relaxation, 10 runs (96 to 97 atoms): 122 to 293 s each on 8 vCPUs (AMD EPYC).", "r²SCAN single point, with a search for lower electronic states, in the DFT code, 3 runs (96 to 97 atoms): 466 to 654 s each on 8 vCPUs (AMD EPYC).", "PBEsol stresses of the perfect crystal, for its lattice, in the DFT code (8 atoms): 54 s on 16 vCPUs (AMD EPYC).", "PBEsol single point, with a search for lower electronic states, in the DFT code, 2 runs (96 to 97 atoms): 303 to 304 s each on 8 vCPUs (AMD EPYC).", "RPBE stresses of the perfect crystal, for its lattice, in the DFT code (8 atoms): 49 s on 16 vCPUs (AMD EPYC).", "RPBE single point, with a search for lower electronic states, in the DFT code, 2 runs (96 to 97 atoms): 293 to 336 s each on 8 vCPUs (AMD EPYC).", "r²SCAN relaxation, 10 runs (240 to 241 atoms): 237 to 460 s each on 16 vCPUs (AMD EPYC).", "r²SCAN single point, with a search for lower electronic states, in the DFT code, 7 runs (240 to 241 atoms): 677 to 1,975 s each on 32 vCPUs (AMD EPYC, Intel Xeon).", "PBEsol single point, with a search for lower electronic states, in the DFT code, 5 runs (240 to 241 atoms): 35 to 70 s each on one H200.", "RPBE single point, with a search for lower electronic states, in the DFT code, 5 runs (240 to 241 atoms): 34 to 66 s each on one H200.", "r²SCAN relaxation, 6 runs (240 to 241 atoms): 21 to 27 s each on one H200.", "r²SCAN single point, with a search for lower electronic states, in the DFT code, 3 runs (240 to 241 atoms): 112 to 122 s each on one H200."]}